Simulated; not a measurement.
{"formula": "SrFeIrO6", "space_group": "P312", "property": "refractive index and optical absorption", "method": {"name": "r²SCAN+U by independent particles, moved to HSE06's gap, without excitons, local fields, phonons or spin–orbit coupling", "program": "dft", "known_error": "We have no test on magnets, and in our tests on 54 other crystals with direct gaps over 1.2 eV, it missed the refractive index measured below the gap by 3% on average."}, "notes": ["Spin–orbit coupling, which is left out, may change the gap and this spectrum.", "The onsets share the error of HSE06's gap. In our tests on 44 magnetic insulators of 3d metals, HSE06 missed the measured gap, mostly an edge of absorption, by 0.7 eV on average, and was usually too wide.", "The remaining notes are on the crystal's structure and ground state.", "With spin–orbit coupling a gap in r²SCAN+U is usually too narrow, so it needn't be nearer the real one than the gap without.", "The magnetic orders were compared without spin–orbit coupling, which is strong on Ir, and can change which is lowest.", "r²SCAN+U can choose the wrong magnetic order, or give one to a crystal that really has none."], "caution": "Some of these results are doubtful; see the notes after them.", "structure": {"cell": {"a": 5.121, "c": 5.391}, "sites": [["Sr", "1a", 0, 0, 0], ["Fe", "1d", "1/3", "2/3", 0.5], ["Ir", "1f", "2/3", "1/3", 0.5], ["O", "6l", 0.3757, 0.0045, 0.6978]], "relaxed_in": "r²SCAN+U (U = 2.5 eV on Fe)", "starting_structure": "a calculated one from the Alexandria database"}, "values": {"refractive_index_at_long_wavelengths": 2.64, "electronic_permittivity": 6.99, "refractive_index_at_589_nm": 3.2, "refractive_index_at_589_nm_by_polarisation": {"across c": 3.56, "along c": 2.34}, "birefringence_at_long_wavelengths": 0.565, "birefringence_at_589_nm": 1.205, "abbe_number": null, "onset_of_direct_absorption_at_1_per_μm_eV": 1.84, "onset_above_band_gap_eV": 0.06, "onset_of_direct_absorption_at_10_per_μm_eV": 1.88, "direct_absorption_at_589_nm_per_μm": 25, "efficiency_of_an_ideal_solar_cell_0.5_μm_thick_by_direct_absorption_percent": 25.4}, "ground_state": {"method": "r²SCAN+U", "program": "dft", "energy_above_hull_meV_per_atom": 46, "magnetic_order": "antiferromagnetic", "kind_of_order_is_decided_in_this_method": false}, "notes_on_the_results": {"notes": ["Every transition is moved up by 1.17 eV, which makes the least direct gap 1.84 eV, as in HSE06. The band gap in HSE06 is 1.78 eV, and without phonons nothing is absorbed between the two.", "The transition across r²SCAN+U's least direct gap is weak: its Kane energy 2|p|²/m is 0.05 eV, as a mean over polarisations (0.04 across c and 0.06 along c). No transition at that point up to 3.0 eV higher has a mean Kane energy of 1 eV. But absorption is strong just above that gap, so the transition across the least direct gap doesn't describe the edge.", "The polarisations' onsets lie close together: their spread, from where one reaches 1 per μm to where all do, is 0.02 eV.", "Up to 9 eV, the mean ε₂, smoothed, has 5 peaks, of which the lowest in energy and the most prominent are 6.0 at 2.1 eV, 7.7 at 2.9 eV, 9.0 at 3.7 eV and 6.8 at 8.0 eV.", "Light of 589 nm lies above the direct gap, so the index there is the real part of a complex one, which we haven't tested and which can change fast with the wavelength. The mean index doesn't rise from 656 nm to 486, where it is 3.99 and 3.04, so it has no Abbe number.", "Sunlight (AM1.5G) offers 20.2 mA/cm² above the band gap of 1.78 eV, of which a film 500 nm thick on a mirror, with no reflection at its front, absorbs 18.6 by direct transitions. With only the radiative loss of a perfect absorber with that gap, a film's efficiency would be 25.4%. That is as uncertain as the absorption near the edge.", "The shift exceeds the gap that it corrects, so the strength of the absorption near the edge is uncertain. Where that absorption is strong, the index is uncertain too, even at long wavelengths. In a magnet one shift for all transitions is crude, and those within an ion's own shell, which colour many such crystals, are missing. Its magnetic order, with its orbitals, has less symmetry than the given structure, and so adds to any difference between polarisations. Domains, or warmth, would average that part out. If p, d or f levels of Ir form a band edge, spin–orbit coupling mixes them, which can brighten a weak or forbidden transition, though not one that parity forbids.", "The order of its spins splits polarisations that the given structure makes alike, so the spread of the onsets is unsure, and the birefringence may owe something to that order.", "HSE06 can hold up moments and open a false gap in a compound of a 4d or 5d metal that is really a metal, as many ruthenates and molybdates are.", "The remaining notes are on the crystal's structure and ground state.", "The magnetic order is undecided, since the states that were compared may fill their orbitals differently.", "In its magnetic order, a distortion strains the crystal by up to 2.0% and shifts atoms by up to 0.09 Å, which is averaged out in the structure that is given.", "The crystal has moments on Ir, which has no U, and in our tests on such compounds the gap in r²SCAN+U was typically a third of HSE06's."]}, "run_times": {"this_property": ["HSE06 single point with band energies (18 atoms, 36 k-points, bands at 7 k-points, spin-polarised): 68 s on 16 vCPUs (AMD EPYC).", "r²SCAN+U single point with independent-particle optics, 2 runs (18 atoms, 150 k-points, spin-polarised): 47 s (1 k-point for the optics, 54 empty bands) and 11 min (84 empty bands) on 16 vCPUs (AMD EPYC).", "Together these used 3.5 vCPU-hours."]}}